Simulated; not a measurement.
{"step": "CH3C(O)CHC(CH2)O* + O* → CH2C(O)CHC(CH2)O* + OH*", "face": "Ru(10-15)", "about": "Part of a network of reactions for the thermal atomic layer deposition of Ru on itself. The slab was cut from the crystal at rev-vdW-DF2's lattice (a = 2.711, c = 4.276 Å), and is 7.2 Å thick, with its lowest 50% of atoms held. It has narrow (0001) terraces, between steps of both close-packed sorts. In rev-vdW-DF2's tests of this slab with Cl, CO and an adatom, a finer k-mesh than the energies' moved an energy of adsorption by up to 0.01 eV (0.6%), a wider cell (where the site was the same) by 0.01 eV (0.6%), and more held layers by 0.13 eV (7.0%), where the percentages are of those energies' mean size.", "method": "Plane-wave PAW DFT in our DFT code. rev-vdW-DF2 made the structures and vibrations, from starts that learned potentials proposed, and r²SCAN+rVV10, optB88-vdW and RPBE are single points on those structures. optB88-vdW is close kin to rev-vdW-DF2, so their agreement shows little, and RPBE has no dispersion, so it binds large fragments too weakly. A star marks what is adsorbed. Each fragment is alone in its cell on a clean face, where a film that grows is crowded and rough. Energies are electronic, with no zero-point energy unless they say so. The slab is Ru80, with its lowest 40 atoms held, in a cell of 1.35 nm² by 25 Å, with a dipole correction. Its k-mesh is 2×2 shifted for structures and 3×3 for energies, which are extrapolated from a Gaussian smearing of 0.2 eV. Each energy had a search for lower electronic states. rev-vdW-DF2's also tested for a magnet, and the other methods have spin only where it found one. Wavenumbers are with the slab held still, so by the reduced mass the stretch of a bond to one of its atoms is too low, by up to about half where that atom is much the lighter. Reactants and products are each at their lowest found, and apart, from runs that aren't among those timed here. Atoms count as bonded within 1.22 times the sum of their covalent radii plus 0.1 Å, and hollows of different stacking aren't told apart.", "search": "The learned potential PET-MAD began 18 scans and 40 guesses with the bonds half made, and refined the lowest, which it also tried at 24 other places. Another learned potential climbed from 32 copies of the lowest tops. DFT tried 4 of the lowest paths, and a lower one may exist. Moves between sites and conformers are taken to be faster than the step. One calculator jumped between all these structures, which is the likely cause of any warning on its trajectory's energy.", "known_errors": ["Against 15 barriers of small molecules on Ru, Rh, Ir and NiAl, derived from measurements (three are those of functionals that match molecular beams, one of them RPBE), the mean absolute error was 0.41 eV (46% of the mean size) in rev-vdW-DF2, 0.50 (55%) in r²SCAN+rVV10, 0.35 (39%) in optB88-vdW and 0.16 (18%) in RPBE. On average rev-vdW-DF2 put the 7 from the gas 0.56 eV (77%) too low, the 5 splittings on the surface 0.29 eV (31%) too low and the 3 recombinations 0.28 eV (22%) too high. In rev-vdW-DF2, 29 differences between them of over 0.2 eV (0.87 on average) were 58% off, and 86% had the right sign. So rev-vdW-DF2 missed our pass mark (0.2 eV and 25%, with differences under 50% off and 85% right in sign). RPBE met it. Trends between faces are barely tested. No measured case had a halogen, a precursor or a large ligand, or was on Mo or a silicide.", "A random 162 steps were searched again on PET-MAD alone, about three times as hard and from another seed. In rev-vdW-DF2 its top was over 0.1 eV lower (about 14% of a typical barrier) in 24, and that much higher in 11. Only 10 of the lower ones were converged saddles that lead to the products, and those were at most 0.5 eV lower.", "As a test of the program alone, VASP made r²SCAN+rVV10 single points on the same structures for 1099 steps of smaller fragments without spin. Its barriers differed from our DFT code's by a mean 0.004 eV (0.6% of their mean size), and by at most 0.03."], "outcome": "The top is a saddle that was converged on DFT's forces, with a negative curvature along its mode. DFT relaxations from its two sides gave the structures before and after it. Those could stop at 0.05 eV/Å, so either may be a shelf and no true minimum.", "top_above_the_reactants_eV": {"rev-vdW-DF2": 1.33, "r²SCAN+rVV10": 1.37, "optB88-vdW": 1.46, "RPBE": 1.66, "range": "0.33 eV, 23% of their mean size (0.13 eV without RPBE)"}, "reaction_energy_eV": {"rev-vdW-DF2": -0.3, "r²SCAN+rVV10": -0.35, "optB88-vdW": -0.23, "RPBE": -0.11, "range": "0.24 eV, 97% of their mean size (0.12 eV without RPBE)", "signs": "agree"}, "rates": {"about": "By transition-state theory, at kT/h over the highest in free energy of the top and the two sides, with no tunnelling, diffusion or count of equivalent paths. Where two fragments meet, a constant is per site, and is to be multiplied by both coverages. The adsorbate's atoms vibrate harmonically on a rigid slab, with imaginary modes and those under 50 cm⁻¹ raised to that, which understates the entropy of what is loosely bound.", "°C": [200, 300, 400], "forward": {"rev-vdW-DF2_zero_point_change_to_the_top_eV": -0.15, "rev-vdW-DF2_prefactor_over_the_top_at_300_°C_per_s": "4.8e+11", "log10_rate_constant_per_s": {"rev-vdW-DF2": [-0.9, 1.3, 2.8], "r²SCAN+rVV10": [-1.3, 1.0, 2.6], "optB88-vdW": [-2.3, 0.2, 1.9], "RPBE": [-4.4, -1.6, 0.4], "range": [3.5, 2.9, 2.4], "range_without_RPBE": [1.4, 1.1, 0.9]}}, "backward": {"rev-vdW-DF2_zero_point_change_to_the_top_eV": -0.16, "rev-vdW-DF2_prefactor_over_the_top_at_300_°C_per_s": "2.0e+12", "log10_rate_constant_per_s": {"rev-vdW-DF2": [-3.3, -0.6, 1.3], "r²SCAN+rVV10": [-4.3, -1.4, 0.6], "optB88-vdW": [-4.0, -1.1, 0.9], "RPBE": [-4.8, -1.8, 0.3], "range": [1.5, 1.2, 1.0], "range_without_RPBE": [1.0, 0.8, 0.7]}}}, "in_rev-vdW-DF2": {"apart": {"CH3C(O)CHC(CH2)O*": "C to 1 Ru (×2); O to 1 Ru (×2)", "O*": "O to 2 Ru", "CH2C(O)CHC(CH2)O*": "C to 1 Ru (×3); O to 2 Ru; O to 1 Ru", "OH*": "O to 2 Ru"}, "along_the_path": {"before": {"eV_against_the_top_on_the_structures_mesh": -1.29, "parting_C9–H11_Å": 1.1, "forming_H11–O14_Å": 2.71, "bonded": "C to 1 Ru (×3); O to 1 Ru (×2); O to 2 Ru"}, "top": {"eV_against_the_top_on_the_structures_mesh": 0.0, "parting_C9–H11_Å": 1.49, "forming_H11–O14_Å": 1.25, "bonded": "C to 1 Ru (×3); O to 1 Ru; H to 1 Ru; O to 2 Ru (×2)"}, "after": {"eV_against_the_top_on_the_structures_mesh": -1.35, "parting_C9–H11_Å": 3.0, "forming_H11–O14_Å": 0.98, "bonded": "C to 1 Ru (×3); O to 1 Ru; O to 2 Ru (×2)"}}, "at_the_top": {"bonds_to_the_slab_Å": {"C1–Ru(s)": [2.16], "O5–Ru(s)": [2.01], "C6–Ru(s)": [2.27], "C9–Ru(s)": [2.4], "H10–Ru(s)": [1.94], "O13–Ru(s)": [2.13, 2.2], "O14–Ru(s)": [1.98, 2.02]}, "own_bonds_Å": {"C1–C4": 1.45, "C4–O5": 1.33, "C4–C6": 1.47, "C6–C8": 1.45, "C8–C9": 1.45, "C9–H10": 1.16, "C8–O13": 1.33, "H11–O14": 1.25}, "bader_charge_e": -1.73, "bader_charges_e": {"C1": -0.18, "C4": 0.62, "O5": -1.05, "C6": -0.13, "C8": 0.61, "C9": -0.31, "O13": -1.07, "O14": -0.94}, "work_function_eV": {"clean": 4.87, "with_it": 4.85}, "d_band_centre_of_the_bonded_atoms_when_clean_eV": -1.4, "largest_move_of_a_slab_atom_Å": 0.15, "wavenumbers_cm-1": "1636i 132 149 169 219 248 276 313 324 349 382 403 421 462 498 519 574 622 648 672 731 796 854 866 886 929 990 1036 1122 1186 1231 1275 1293 1344 1376 1401 1413 2288 2993 3044 3076 3090", "structure_Å": "C1 0.00 0.00 1.97; H2 -0.93 -0.18 2.52; H3 0.58 0.86 2.31; C4 0.75 -1.20 1.69; O5 0.15 -2.38 1.78; C6 2.19 -1.12 1.38; H7 2.66 -0.17 1.65; C8 3.11 -2.23 1.30; C9 2.83 -3.65 1.38; H10 3.13 -4.39 0.54; H11 4.15 -4.30 1.62; H12 1.95 -3.96 1.95; O13 4.40 -1.89 1.28; O14 5.32 -4.65 1.38; Ru(s) -0.57 0.18 -0.11; Ru(s) -0.38 -2.58 -0.15; Ru(s) 1.73 -0.96 -0.84; Ru(s) 2.01 -3.68 -0.88; Ru(s) 5.48 -0.55 0.02; Ru(s) 5.76 -3.15 0.09; Ru(s) 5.98 -5.99 0.08"}}, "run_times": ["a search for a fragment's poses with the learned potential PET-MAD (93 atoms): 646 s on 16 vCPUs (AMD EPYC).", "a search for a step's saddles with the learned potential PET-MAD (94 atoms): 1,333 s on 16 vCPUs (Intel Xeon).", "rev-vdW-DF2 search for a saddle and its ends in our DFT code, with the learned potential PET-MAD choosing the steps, 2 runs (94 atoms): 1,455 to 2,156 s each on 16 vCPUs (AMD EPYC, Intel Xeon).", "rev-vdW-DF2 relaxation of a slab in our DFT code (80 atoms): 45 s on 16 vCPUs (AMD EPYC).", "rev-vdW-DF2 single point on a slab in our DFT code, with a search for lower electronic states, 3 runs (80 to 94 atoms): 31 to 612 s each on 16 vCPUs (AMD EPYC, Intel Xeon).", "r²SCAN+rVV10 single point on a slab in our DFT code, with a search for lower electronic states, 2 runs (80 to 94 atoms): 170 to 336 s each on 16 vCPUs (AMD EPYC).", "optB88-vdW single point on a slab in our DFT code, with a search for lower electronic states, 2 runs (80 to 94 atoms): 45 to 93 s each on 16 vCPUs (AMD EPYC).", "RPBE single point on a slab in our DFT code, with a search for lower electronic states, 2 runs (80 to 94 atoms): 39 to 80 s each on 16 vCPUs (AMD EPYC).", "searches for saddles and their ends with a learned potential, and not DFT (94 atoms): 24 s on one shared H100.", "rev-vdW-DF2 force constants of an adsorbate by finite differences in our DFT code, 3 runs (94 atoms): 758 to 1,528 s each on 16 vCPUs (AMD EPYC)."]}